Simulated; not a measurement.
{"formula": "Ni2PtZn", "space_group": "P4/mmm", "property": "optical response and colour of a metal", "method": {"name": "r²SCAN", "program": "dft", "known_error": "In our tests on 21 metals, its reflectance near 633 nm missed the measured one by 4 percentage points in the median, but by 19 to 28 in copper, TiN and AuAl₂, and in an earlier test by 38 in VN."}, "notes": ["The spectrum is that of independent particles, without local fields or spin–orbit coupling. The free electrons' damping isn't calculated, but taken as 0.1 eV. The transitions between bands are smeared by 0.1 eV, and their lifetimes, which would smooth peaks and dips, are left out.", "A reflectance is a flat surface's at normal incidence, and the colour is that of its mirror reflection in daylight. They and ε are means over polarisations. The film is free-standing and has that mean ε, and the sunlight is AM1.5G. The sphere is far smaller than the wavelength, and a value for a range is a mean over photon energy.", "These are the figures of the magnetic order that is given, and can change much with that order. The plasma energy and colour can be far off if the moments are false.", "The lowest plasmon is taken as the first energy at which ε₁ rises through zero with an ε₂ under 2, or under 5 if that zero is sharp.", "The remaining notes are on the crystal's structure and ground state.", "r²SCAN can give a metal moments that are too large, or that the real one lacks, and can choose the wrong order."], "structure": {"cell": {"a": 3.643, "c": 3.739}, "sites": [["Ni", "2e", 0, 0.5, 0.5], ["Pt", "1a", 0, 0, 0], ["Zn", "1c", 0.5, 0.5, 0]], "relaxed_in": "r²SCAN", "starting_structure": "a calculated one from the Alexandria database"}, "values": {"unscreened_plasma_energy_of_free_electrons_eV": 5.82, "least_unscreened_plasma_energy_over_polarisations_eV": 5.41, "polarisation_of_plasmon_and_onset": "none, as they are those of the mean ε", "lowest_plasmon_eV": null, "interband_onset_eV": null, "reflectance_percent": {"450 nm": 63, "550 nm": 61, "633 nm": 64, "650 nm": 65}, "permittivity_at_633_nm": {"ε1": -8.8, "ε2": 21}, "interband_ε2": {"0.5 eV": 50, "0.75 eV": 48, "1 eV": 47, "1.25 eV": 32, "1.5 eV": 32, "2 eV": 21, "3 eV": 11, "5 eV": 6.5}, "plasmonic_quality_−ε1/ε2_at_633_nm": 0.41, "colour_CIELAB": {"L*": 83, "a*": 1, "b*": 0, "C*": 1}, "sunlight_absorbed_by_an_opaque_piece_percent": 33, "daylight_through_a_10_nm_film_percent": 20, "width_of_hyperbolic_range_eV": 0.0, "absorption_of_a_small_sphere_in_water_um2_per_um3": {"400 to 700 nm": 16, "700 to 1350 nm": 3.9}, "mean_interband_ε2_from_800_to_2500_nm": 41}, "ground_state": {"method": "r²SCAN", "program": "dft", "energy_above_hull_meV_per_atom": 58, "magnetic_order": "ferromagnetic"}, "notes_on_the_results": {"notes": ["The free electrons' plasma energy is 5.82 eV (6.0 across c and 5.4 along c). The mean ε₁ first rises through zero at 9.11 eV, but with an ε₂ of 3.1 that is too damped to count as a plasmon. With such a loss a zero counts only if its width is under a fifth of its energy, and this one's width is more than that energy. The mean ε has no plasmon up to 24 eV.", "The mean ε₂ of the transitions between bands is already over 1 at 0.3 eV, the lowest energy that is looked at, so no onset is given.", "The absorption of a small sphere of it in water has no strong, clear peak between 0.5 and 5 eV, but rises to 75 μm² per μm³ by 5 eV. The sphere's plasmon needs ε₁ near −3.5 and a small ε₂.", "From 6.45 eV to 7.67 eV, ε₁ is negative for one polarisation and positive for another. But to count as hyperbolic it has to be larger in size than ε₂ in both, and no such range is 0.05 eV wide. Within that stretch it comes nearest at 7.05 eV, where ε is −1.0 + 4.4i across c and 0.95 + 4.1i along c."]}, "run_times": {"this_property": ["r²SCAN single point with independent-particle optics (4 atoms, 4,056 k-points, 2,028-point k-mesh for the optics, 68 bands, k·p interpolation between the k-points, spin-polarised): 1.8 min on 4 vCPUs (AMD EPYC)."]}}